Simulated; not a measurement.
{"fragment": "cyclo[C(CHCH)CHCHCHCHCH]", "formula": "C8H7", "face": "Mo(110)", "about": "Part of a network of reactions for the thermal atomic layer deposition of Mo on itself. The slab was cut from the crystal at rev-vdW-DF2's lattice (a = 3.149 Å), and is 6.7 Å thick, with its lowest 50% of atoms held. In rev-vdW-DF2's tests of this slab with Cl, CO and an adatom, a finer k-mesh than the energies' moved an energy of adsorption by up to 0.03 eV (1.5%), a wider cell (where the site was the same) by 0.02 eV (0.8%), and more held layers by 0.02 eV (0.9%), where the percentages are of those energies' mean size. ", "method": "Plane-wave PAW DFT. rev-vdW-DF2 made the structures and vibrations, from starts that learned potentials proposed, and r²SCAN+rVV10, optB88-vdW and RPBE are single points on those structures. optB88-vdW is close kin to rev-vdW-DF2, so their agreement shows little, and RPBE has no dispersion, so it binds large fragments too weakly. A star marks what is adsorbed. Each fragment is alone in its cell on a clean face, where a film that grows is crowded and rough. Energies are electronic, with no zero-point energy unless they say so. The slab is Mo64, with its lowest 32 atoms held, in a cell of 1.12 nm² by 22.5 Å, with a dipole correction. Its k-mesh is 2×2 shifted for structures and 3×3 for energies, which are extrapolated from a Gaussian smearing of 0.2 eV. Each energy had a search for lower electronic states. rev-vdW-DF2's also tested for a magnet, and the other methods have spin only where it found one. Free molecules and solids were relaxed in rev-vdW-DF2 too, in cells and meshes of their own, and each method has one cutoff for them and the slab. Atoms count as bonded within 1.22 times the sum of their covalent radii plus 0.1 Å, and hollows of different stacking aren't told apart. Wavenumbers are with the slab held still, so by the reduced mass the stretch of a bond to one of its atoms is too low, by up to about half where that atom is much the lighter.", "search": "The learned potential PET-MAD relaxed 64 starts, which were made by docking it at random sites. It then tried 32 changes to the lowest. Another learned potential relaxed 96 more starts. DFT relaxed 4 of the proposed structures.", "known_errors": ["Against 9 binding energies of H, O and small molecules on Ru, Rh and Ir, derived from measurements, the mean absolute error was 0.33 eV (29% of the mean size) in rev-vdW-DF2, 0.49 (43%) in r²SCAN+rVV10, 0.33 (29%) in optB88-vdW and 0.29 (25%) in RPBE. In rev-vdW-DF2, all of them were too strong. RPBE's error is mostly that of NH₃ and two alkanes, which it binds too weakly or not at all. In rev-vdW-DF2, 7 differences between them of over 0.2 eV (0.61 on average) were 25% off, and 100% had the right sign. So rev-vdW-DF2 missed our pass mark (0.2 eV and 25%, with differences under 50% off and 85% right in sign). Trends between faces are barely tested. No measured case had a halogen, a precursor or a large ligand, or was on Mo or a compound.", "A random 75 early fragments were searched again, about three times as hard and from another seed. In rev-vdW-DF2 that found a state over 0.1 eV lower (3% of a mean formation energy) in 6 of them, by at most 0.8 eV. The larger ones among them had had about 50 to 65 starts on PET-MAD, where later ones have 112."], "first_starts_that_became_something_else_on_PET-MAD": {"cyclo[C(CHCH)CCCHCHCH]* + 2 H*": 2, "[CH]1[CH][CH]2[CH][CH][C]1[CH][CH]2*": 2, "cyclo[C(CHCH)CCHCHCHCH]* + H*": 2, "cyclo[CCCHCHCHCH]* + C2H2* + H*": 2, "others": 4}, "formation_energy_eV": {"reaction": "8 CH4(g) → cyclo[C(CHCH)CHCHCHCHCH]* + 12.5 H2(g)", "rev-vdW-DF2": 5.28, "r²SCAN+rVV10": 6.12, "optB88-vdW": 5.48, "RPBE": 8.3, "range": "3.02 eV, 48% of their mean size (0.84 eV without RPBE)", "signs": "agree"}, "in_rev-vdW-DF2": {"bonded": "C to 3 Mo; C to 2 Mo (×3); C to 1 Mo (×4)", "bonds_to_the_slab_Å": {"C1–Mo(s)": [2.21, 2.23, 2.28], "C3–Mo(s)": [2.37, 2.44], "C5–Mo(s)": [2.25], "C6–Mo(s)": [2.43], "C8–Mo(s)": [2.24], "C10–Mo(s)": [2.62, 2.63], "C12–Mo(s)": [2.22], "C14–Mo(s)": [2.42, 2.44]}, "own_bonds_Å": {"C1–C3": 1.49, "C3–C5": 1.47, "C5–C6": 1.44, "C6–C8": 1.46, "C8–C10": 1.44, "C10–C12": 1.43, "C5–C14": 1.46, "C12–C14": 1.44}, "bader_charge_e": -1.74, "bader_charges_e": {"C1": -0.71, "C3": -0.23, "C5": -0.13, "C6": -0.17, "C8": -0.19, "C10": -0.16, "C12": -0.17, "C14": -0.26}, "work_function_eV": {"clean": 4.84, "with_it": 4.06}, "d_band_centre_of_the_bonded_atoms_when_clean_eV": -0.21, "largest_move_of_a_slab_atom_Å": 0.17, "wavenumbers_cm-1": "111 163 189 229 292 309 317 338 416 465 475 506 541 560 588 641 672 692 732 767 785 822 865 899 949 970 980 1049 1075 1106 1141 1202 1256 1317 1330 1355 1379 1401 2794 2883 2926 3015 3043 3072 3087", "poses_and_their_eV_above_it_on_the_structures_mesh": [["C to 3 Mo; C to 2 Mo (×3); C to 1 Mo (×4)", 0.0], ["C to 3 Mo; H to 1 Mo; C to 1 Mo (×4); C to 2 Mo (×3)", 0.04], ["C to 2 Mo (×4); C to 1 Mo (×4)", 0.37]], "structure_Å": "C1 0.00 0.00 1.52; H2 -0.69 0.42 2.30; C3 0.88 -1.12 1.97; H4 0.47 -1.89 2.65; C5 2.31 -0.83 2.15; C6 3.31 -1.86 2.28; H7 3.01 -2.84 2.66; C8 4.72 -1.51 2.36; H9 5.41 -2.20 2.86; C10 5.09 -0.11 2.30; H11 6.11 0.15 2.59; C12 4.10 0.92 2.33; H13 4.35 1.90 2.75; C14 2.73 0.57 2.06; H15 1.98 1.31 2.37; Mo(s) 1.39 1.10 0.10; Mo(s) -1.36 0.97 0.05; Mo(s) -0.42 -1.59 0.04; Mo(s) 2.31 -1.68 0.07; Mo(s) 5.05 -1.63 0.16; Mo(s) 4.12 0.97 0.11"}, "run_times": ["a search for a fragment's poses with the learned potential PET-MAD (79 atoms): 285 s on 16 vCPUs (AMD EPYC).", "relaxations with a learned potential, and not DFT (79 atoms): 20 s on one shared H100.", "rev-vdW-DF2 relaxation of a slab, 5 runs (64 to 79 atoms): 29 to 170 s each on 16 vCPUs (AMD EPYC).", "rev-vdW-DF2 single point on a slab, with a search for lower electronic states, 3 runs (64 to 79 atoms): 19 to 359 s each on 16 vCPUs (AMD EPYC).", "r²SCAN+rVV10 single point on a slab, with a search for lower electronic states, 2 runs (64 to 79 atoms): 123 to 143 s each on 16 vCPUs (AMD EPYC).", "optB88-vdW single point on a slab, with a search for lower electronic states, 2 runs (64 to 79 atoms): 37 to 43 s each on 16 vCPUs (AMD EPYC).", "RPBE single point on a slab, with a search for lower electronic states, 2 runs (64 to 79 atoms): 32 to 36 s each on 16 vCPUs (AMD EPYC).", "rev-vdW-DF2 force constants of an adsorbate by finite differences in the DFT code, 3 runs (79 atoms): 355 to 447 s each on 16 vCPUs (AMD EPYC)."]}